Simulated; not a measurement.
{"formula": "Sn3S2Cl2", "space_group": "C2/m", "property": "Mössbauer parameters", "of": {"nucleus": "119Sn"}, "method": {"name": "r²SCAN+rVV10", "program": "dft", "known_error": "In our tests its isomer shifts missed 27 measured ones by 0.12 mm/s on average, and its splittings were typically a quarter off, and too large for tin(II)."}, "notes": ["The parameters are for atoms at rest. Velocities are for the γ ray of 23.87 keV. The splitting has the sign of eQVzz, for the excited level's tabulated quadrupole moment Q of −132 mb (Stone, IAEA, INDC(NDS)-0833, 2021). A site's number counts its element's sites in the structure's order.", "The isomer shift is against CaSnO₃ or SnO₂, from the density at the nucleus by a straight line that is fitted to the measured shifts of 27 sites. How well it ranks similar crystals hasn't been tested.", "Spin–orbit coupling is left out, which can move the gradients at and beside Sn. In our tests it moved some heavy elements' by next to nothing, and Bi's in Bi₂Se₃ by over half."], "caution": "The crystal's structure or ground state is in some doubt; see the notes after the results.", "values": {"sites": {"Sn1": {"isomer_shift_mm_per_s": 4.22, "quadrupole_splitting_mm_per_s": 0.36, "Vzz_1e21_V_per_m2": -4.33, "asymmetry": 0.15, "Vzz_axis": "towards a neighbouring S"}, "Sn2": {"isomer_shift_mm_per_s": 3.37, "quadrupole_splitting_mm_per_s": 1.3, "Vzz_1e21_V_per_m2": -14.8, "asymmetry": 0.59, "Vzz_axis": "at 43° to its shortest bond (to S)"}}, "mean_isomer_shift_mm_per_s": 3.65}, "structure": {"cell": {"a": 15.612, "b": 4.011, "c": 6.166, "beta": 103.43}, "sites": [["Sn", "2a", 0, 0, 0], ["Sn", "4i", 0.2459, 0, 0.7684], ["S", "4i", 0.1607, 0, 0.3441], ["Cl", "4i", 0.4216, 0, 0.2132]], "relaxed_in": "r²SCAN+rVV10", "starting_structure": "a calculated one from the Alexandria database"}, "ground_state": {"method": "r²SCAN+rVV10", "program": "dft", "energy_above_hull_meV_per_atom": 55, "magnetic_order": "none"}, "notes_on_the_results": {"notes": ["By Löwdin's projections, Sn1's valence shell holds 1.93 s and 1.40 p electrons, of which the p orbital along the axis of Vzz holds 0.51 electrons, and the two across it 0.44 each on average; Sn2's valence shell holds 1.78 s and 1.73 p electrons, of which the p orbital along the axis of Vzz holds 0.69 electrons, and the two across it 0.52 each on average. These counts move charge from anions to cations, so they compare only between sites with like neighbours, and to about 0.03 electron. In our tests an imbalance of under 0.2 electron followed the gradient poorly. In a few test crystals an s electron was worth about +3.6 mm/s of shift, and a p electron −0.4.", "The remaining notes are on the crystal's structure and ground state.", "At its size, the gap in r²SCAN+rVV10 is typically 20 to 40% too narrow, by our tests, and can be under half the real one."]}, "run_times": {"this_property": ["r²SCAN+rVV10 single point with electric field gradients (7 atoms, 200 k-points): 24 s on 4 vCPUs (Intel Xeon).", "r²SCAN+rVV10 single point (7 atoms, 200 k-points): 26 s on 4 vCPUs (Intel Xeon).", "Together these used 3.3 vCPU-minutes."]}}